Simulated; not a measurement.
{"formula": "CsSb2S4", "space_group": "P-1", "property": "orbital make-up of the electronic states", "method": {"name": "r²SCAN+rVV10, with Löwdin's projections of the states", "program": "our DFT code", "known_error": "In our tests on 61 crystals, our DFT code and VASP agreed within 0.05 eV on a centre and 1 point on a share nine times in ten, but another choice of orbitals often changes a share by 10 to 60% of itself, and typically moves a centre by 0.1 eV, or by 0.3 for an early metal's d and 0.7 for a metal's p."}, "notes": ["Our DFT code projects the states on free atoms' orbitals, made orthogonal by Löwdin's method, and our own script averages over energy, so counts and shares are approximate.", "A shell's centre is the mean energy of the middle 80% of its filled states, over all its element's atoms, and its marks are the means around their 10% and 90% points. Its count includes its share of the bonds, so a formally empty shell has one too.", "Energies are from the valence-band top, and states are counted down to −17 eV. A shell may have gaps between its marks, so its centre is a mean and needn't be a level. Weight in a distant band can pull a mark far out, and the centre too.", "The shares of the highest filled and the lowest empty state are means over any states that are degenerate with them. Those within 0.3 eV can differ, since a flatter band nearby can outweigh that state.", "The rest of the states lies in shells that aren't named, such as most elements' outer s, or in no orbital, as between the atoms. Most metals' empty p shells aren't projected on, so their neighbours' counts and shares take in part of that weight.", "The empty d shell of Cs isn't projected on, so the other atoms' shares take in part of that weight.", "These states are calculated without spin–orbit coupling, which would split Cs 5p and Sb 5p.", "The remaining notes are on the crystal's structure and ground state.", "The gap in r²SCAN+rVV10 is typically 20 to 30% too narrow, by our tests."], "structure": {"cell": {"a": 6.383, "b": 6.738, "c": 9.598, "alpha": 80.46, "beta": 88.55, "gamma": 75.43}, "sites": [["Cs", "2i", 0.177, 0.1653, 0.0667], ["Sb", "2i", 0.1612, 0.1842, 0.5468], ["Sb", "2i", 0.4195, 0.5952, 0.6763], ["S", "2i", 0.0863, 0.4779, 0.7154], ["S", "2i", 0.2068, 0.8445, 0.4072], ["S", "2i", 0.3142, 0.928, 0.7644], ["S", "2i", 0.4084, 0.577, 0.0759]], "relaxed_in": "r²SCAN+rVV10", "starting_structure": "a calculated one from the Materials Project"}, "values": {"filled_shells": {"Cs 5p": {"electrons_per_atom": 6.0, "centre_eV": -8.01, "lower_mark_eV": -8.4, "upper_mark_eV": -7.5}, "Sb 5s": {"electrons_per_atom": 1.8, "centre_eV": -8.39, "lower_mark_eV": -13.7, "upper_mark_eV": -1.5}, "Sb 5p": {"electrons_per_atom": 2.5, "centre_eV": null, "lower_mark_eV": null, "upper_mark_eV": -1.5}, "S 3p": {"electrons_per_atom": 4.6, "centre_eV": -2.6, "lower_mark_eV": -6.1, "upper_mark_eV": -0.7}}, "shares_within_0.3_eV_of_the_valence_band_top_percent": {"S 3p": 79, "Sb 5s": 10, "Sb 5p": 8, "the rest": 3}, "shares_within_0.3_eV_of_the_conduction_band_bottom_percent": {"Sb 5p": 44, "S 3p": 36, "Sb 5s": 8, "the rest": 13}, "shares_of_the_highest_filled_state_percent": {"S 3p": 80, "Sb 5s": 10, "Sb 5p": 6, "the rest": 4}, "shares_of_the_lowest_empty_state_percent": {"Sb 5p": 43, "S 3p": 37, "Sb 5s": 8, "the rest": 12}}, "ground_state": {"method": "r²SCAN+rVV10", "program": "our DFT code", "energy_above_hull_meV_per_atom": 0, "magnetic_order": "none"}, "notes_on_the_results": {"notes": ["Part of Sb 5p lies far down, among the s bands, which pull its lower mark down to −12.1 eV, and can pull its centre too, which comes out at −4.35 eV, so neither is given as a value.", "The highest energy at which Cs 5p holds most of the states is −7.66 eV, with no empty range between that and the next filled states."]}, "run_times": {"this_property": ["Our DFT code, r²SCAN+rVV10 single point with density of states (14 atoms, 48 k-points, 486-point k-mesh for the density of states): 42 s on 16 vCPUs (AMD EPYC)."]}}